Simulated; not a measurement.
{"formula": "AgCrO2", "space_group": "P2/c", "property": "lattice thermal conductivity", "of": {"temperature_K": 300}, "method": {"name": "the phonons' Boltzmann equation with three-phonon, four-phonon and isotope scattering but none by spins, and wave-like tunnelling between branches, on forces from r²SCAN+U", "program": "The DFT code, phono3py 4.13 and FourPhonon 1.3, with our own scripts for the force constants", "known_error": "In our test of r²SCAN near 300 K on 44 crystals that are bonded in three dimensions, it lay typically 13% above single crystals' measured values and 50% above polycrystals', and one in ten was off by a factor of 2. None of those was a metal or a magnet, or held hydrogen."}, "notes": ["The conductivity is a mean over directions, for the perfect lattice as it is at 0 K, whether or not that survives to this temperature.", "The force constants were fitted to the forces in 86 randomly displaced supercells, with Born charges found by perturbation theory with PBEsol+U, on the crystal as relaxed in that, with a U of 2.8 eV on Cr.", "The forces are those of the antiferromagnetic state that was calculated, at 0 K. Heat that the spins carry is left out, and so is their scattering of phonons. That scattering would lower the lattice's part, above all where the spins are disordered. In our test at 300 K, MnF₂, MnO and MnTe, and NiO and Fe₂O₃ with a U, came out at 0.7 to 1.4 times their measured conductivities, but Cr₂O₃ at 3.4 times.", "The strongest bonds set the cubic forces' share, which says little of a loosely held atom.", "The carriers' medians are weighted by the heat that each mode carries, and that of the free path needn't be the product of the other two. These medians follow whichever modes still carry the heat, so more scattering can raise them.", "Branches are counted from the lowest at each wavevector.", "The phonons' mesh has 1,071 wavevectors, and a listed mode's share of the heat is that of all its equivalent wavevectors together. The modes nearest Γ also stand for the longer waves that the mesh misses, so their shares, and those of the lowest frequencies, depend on the mesh. The four-phonon rates are sampled at random, so the lifetime and share of a mode that is scattered mostly that way can be far off.", "The grains' walls are taken to scatter every phonon. The values by axis within one grain include tunnelling.", "The crystal is taken as perfectly ordered, and any mixing of its elements on one kind of site, as in a solid solution, would usually lower the conductivity, and greatly if their masses differ widely.", "The heat capacity and the diffusivity too are the vibrations' alone.", "Wavevectors q are in the reciprocal axes of the conventional cell.", "The remaining notes are on the crystal's structure and ground state.", "In our tests on oxides, the gap in r²SCAN with a U missed measured ones by 0.5 eV on average, and was about as often too wide as too narrow.", "r²SCAN+U can choose the wrong magnetic order, or give one to a crystal that really has none."], "structure": {"cell": {"a": 6.445, "b": 2.977, "c": 5.181, "beta": 105.71}, "sites": [["Ag", "2e", 0, 0.2476, 0.25], ["Cr", "2f", 0.5, 0.7461, 0.25], ["O", "4g", 0.338, 0.2463, 0.363]], "relaxed_in": "r²SCAN+U (U = 1 eV on Cr)", "starting_structure": "a calculated one from the Materials Project"}, "values": {"conductivity_W_per_m_K": 42, "conductivity_by_axis_W_per_m_K": {"a": 42, "b": 41, "c": 41}, "isotopically_pure_conductivity_W_per_m_K": 43, "conductivity_in_100_nm_grains_W_per_m_K": 24, "conductivity_by_axis_within_one_100_nm_grain_W_per_m_K": {"a": 18, "b": 27, "c": 28}, "frequency_below_which_heat_is_carried_in_100_nm_grains_cm-1": {"50%": 157, "90%": 315}, "percent_of_heat_by_the_lowest_three_branches_in_100_nm_grains": 24, "lattice_thermal_diffusivity_mm2_per_s": 16, "isochoric_heat_capacity_MJ_per_m3_K": 2.66, "heat_carriers": {"median_free_path_nm": 51, "median_speed_km_per_s": 4.0, "median_lifetime_ps": 13, "percent_of_heat_capacity_that_carries_half_the_heat": 4.6}, "frequency_below_which_heat_is_carried_cm-1": {"50%": 120, "90%": 285}, "percent_of_heat_by_frequency_cm-1": {"0 to 50": 20, "50 to 100": 25, "100 to 150": 16, "150 to 200": 13, "200 to 250": 10, "250 to 300": 8, "300 to 350": 4, "over 350": 4}, "percent_of_heat_by_branch": {"1": 20, "2": 10, "3": 11, "4": 4, "5": 7, "6": 7, "7 to 24": 41}, "modes_that_carry_the_most_heat": [{"branch": 1, "at": "q = (0, 0, 1/9)", "equivalent_wavevectors": 2, "frequency_cm-1": 17, "speed_km_per_s": 5.8, "lifetime_ps": 310, "percent_of_heat": 4.0}, {"branch": 1, "at": "q = (0, 1/17, 1/9)", "equivalent_wavevectors": 4, "frequency_cm-1": 21, "speed_km_per_s": 4.9, "lifetime_ps": 220, "percent_of_heat": 3.4}, {"branch": 3, "at": "q = (1/7, 1/17, 0)", "equivalent_wavevectors": 4, "frequency_cm-1": 63, "speed_km_per_s": 7.0, "lifetime_ps": 61, "percent_of_heat": 1.9}, {"branch": 3, "at": "q = (1/7, 0, 0)", "equivalent_wavevectors": 2, "frequency_cm-1": 61, "speed_km_per_s": 7.9, "lifetime_ps": 78, "percent_of_heat": 1.9}, {"branch": 3, "at": "q = (1/7, 0, −1/9)", "equivalent_wavevectors": 2, "frequency_cm-1": 50, "speed_km_per_s": 6.0, "lifetime_ps": 91, "percent_of_heat": 1.2}, {"branch": 1, "at": "q = (0, 1/17, 0)", "equivalent_wavevectors": 2, "frequency_cm-1": 11, "speed_km_per_s": 1.8, "lifetime_ps": 950, "percent_of_heat": 1.0}, {"branch": 1, "at": "q = (0, 2/17, 1/9)", "equivalent_wavevectors": 4, "frequency_cm-1": 31, "speed_km_per_s": 3.8, "lifetime_ps": 120, "percent_of_heat": 0.8}, {"branch": 5, "at": "q = (3/7, 1/17, −1/9)", "equivalent_wavevectors": 4, "frequency_cm-1": 90, "speed_km_per_s": 5.6, "lifetime_ps": 44, "percent_of_heat": 0.6}], "heat_capacity_weighted_anharmonic_linewidth_percent_of_frequency": 0.56, "cubic_forces_at_classical_thermal_displacements_percent_of_harmonic": 16, "four_phonon_percent_of_heat_carrying_phonons_scattering": 17, "tunnelling_percent_of_conductivity": 0}, "ground_state": {"method": "r²SCAN+U", "program": "dft", "energy_above_hull_meV_per_atom": 0, "magnetic_order": "antiferromagnetic"}, "notes_on_the_results": {"notes": ["The conductivity would be 54% higher without four-phonon scattering, and 3% lower in the relaxation-time approximation. The rise without four-phonon scattering is more than those collisions' share suggests, partly since it rests on modes with little other scattering, which are sampled coarsely.", "Our own correction for the longest sound waves, which phono3py's mesh samples poorly, gives 7% of the conductivity.", "By the fitted force constants, the lowest optical mode at Γ is 84 cm⁻¹, moving the atoms mostly along b, with 100% of its kinetic energy on Ag; and the lowest mode of the waves that double the cell, at q = (1/2, 0, 0), is 38 cm⁻¹, moving the atoms mostly along c, with 63% of its kinetic energy on Cr and 37% on O. Under 40 cm⁻¹ the fit can be off by tens of cm⁻¹, and can hide a weak instability. A mode can be low because its atoms are heavy, so these shares needn't show which atom is held most loosely.", "A separate calculation of its harmonic spectrum, by frozen waves, found no imaginary mode at its own wavevectors.", "The remaining notes are on the crystal's structure and ground state.", "The crystal's structure is within 0.1 Å of space group R-3m.", "The crystal's relaxation began in space group R3m with 4 atoms in the primitive cell, and didn't keep that symmetry."]}, "run_times": {"this_property": ["Drawing of randomly displaced supercells: 2 s on 4 vCPUs (AMD EPYC).", "r²SCAN+U single point, 84 runs (spin-polarised): from 16 s (48 atoms, 2×2×2 k-mesh) to 86 s (80 atoms, 2×2×2 k-mesh) on 16 vCPUs (Intel Xeon), summing to 59 min.", "r²SCAN+U single point, 6 runs (48 atoms, 4 k-points, spin-polarised): 36 to 42 s each on 4 vCPUs (Intel Xeon), summing to 3.8 min.", "PBEsol+U single point (16 atoms, 48 k-points, spin-polarised): 18 s on 4 vCPUs (Intel Xeon).", "PBEsol+U single point (16 atoms, 192 k-points, spin-polarised): 14 s on 16 vCPUs (Intel Xeon).", "PBEsol+U relaxation (16 atoms, 48 k-points, spin-polarised, 6 steps): 13 s on 16 vCPUs (Intel Xeon).", "PBEsol+U single point with band energies, 2 runs (16 atoms, 192 k-points, spin-polarised): 22 s (bands at 42 k-points) and 30 s (bands at 109 k-points) on 16 vCPUs (Intel Xeon).", "PBEsol+U DFPT permittivity and Born charges with their ground state (16 atoms, 84 k-points, further k-points of its own for the field's response, spin-polarised): 2.0 min on 16 vCPUs (Intel Xeon).", "phono3py and FourPhonon, phonon Boltzmann transport with three-phonon scattering and randomly sampled four-phonon processes, after a fit of force constants to given forces (8 atoms, 1,071 three-phonon q-points): 5.5 min on 16 vCPUs (AMD EPYC).", "Together these used 18 vCPU-hours."]}}